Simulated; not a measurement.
{"material": "Sr₀.₅Pb₀.₅TiO₃/LaAl₀.₇₅Lu₀.₂₅O₃ on SrTiO₃(001)", "family": "junctions of perovskite oxides", "design": {"substrate": "SrTiO3", "face": "001", "first": "Sr0.5Pb0.5TiO3", "second": "LaAl0.75Lu0.25O3"}, "junction": "Sr₀.₅Pb₀.₅TiO₃/LaAl₀.₇₅Lu₀.₂₅O₃ on SrTiO₃(001)", "structure": "perovskite", "substrate": "SrTiO₃", "face": "(001)", "method": {"program": "dft", "version": "0.2.0 for most permittivities and relaxations of superlattices", "settings": "PAW at 520 eV. Each layer is relaxed in r²SCAN as a strained bulk crystal. Its band edges are those of a dielectric-dependent hybrid, which is PBE0 with its share of exact exchange set once to the inverse of the layer's electronic permittivity in r²SCAN. r²SCAN adds the shifts from a finer k-mesh and from spin–orbit coupling. The potentials at the atoms of an r²SCAN superlattice line up the two layers, whose middles are held while the interfaces relax, and the barriers are the mean of its two interfaces'."}, "check_against_measurements": {"summary": "The barrier for holes was compared with five measured junctions (Schafranek et al., 2011; Treske et al., 2015; Baniecki et al., 2017; Kim et al., 2019; Hoffmann et al., 2026), which are too few for a verdict. Two of the five are photoemission values that their authors think 0.3 and 0.4 eV too small, and two more junctions were left out since laboratories disagree. Its mean error was 0.58 eV in a value, more than the measured values' mean size of 0.34 eV, and 0.43 eV in a change between two junctions, which beats predicting no change (0.73 eV) only through one of the five. Two barriers calculated as 1.1 eV were measured as 0.16 and 0.30 eV, and one calculated as −0.54 eV as 0.15 eV. HSE06, which hadn't been chosen beforehand, did better on the same five, with 0.37 eV in a value and 0.16 eV in a change. The barrier for electrons did worse than predicting no change, with a mean error of 1.2 eV on six junctions, whose values were derived from valence offsets and gaps, or from tunnelling fits that their authors call underestimates (Kim et al., 2017 and 2019; Cho et al., 2021). Alloys and the gaps are unchecked.", "properties": {"barrier for holes": {"bar": "missed, with too few cases, an error in a change of 0.43 eV, against a bar of 0.35 and 0.73 for predicting no change, and an error in a value of 0.58 eV, against a bar of 0.17", "least_change_taken_as_resolved": "0.75 eV"}}, "failed": {"barrier for electrons": "an error in a change of 0.83 eV, against a bar of 0.13 and 0.27 for predicting no change"}}, "warnings": "An alloy is one small ordered cell, the interfaces are undoped, and the atoms don't vibrate. Whether a layer could be grown, or would relax its strain, separate or take another structure, is untested. Each bulk layer keeps a centre of inversion, so a ferroelectric is calculated unpolarised. The superlattice's free planes can polarise. In five junctions with a titanate, barring their moves in the plane changed the r²SCAN line-up by up to 0.05 eV. Relaxed in the DFT code's r²SCAN, eleven alloys' lattice constants lay from 0.1% below to 0.8% above the interpolated ones, so an alloy's strains can be out by that much. Two B cations in equal amounts are in rock-salt order, whose gap may be far from a random alloy's. The layers share an AO plane at one interface and a BO₂ plane at the other, and the barriers are the mean of the two. Those planes leave no charge even where the cations' valences differ, so any electron gas is left out.", "definitions": "The barrier for electrons is the second layer's conduction edge less the first's, and that for holes is the first's valence edge less the second's. Of the four methods, the last is the result, and the only one that the check against measurements speaks of. The substrate only sets the lattice in the plane. Strain is positive under tension, against a lattice that in an alloy is interpolated linearly between calculated ones.", "barriers_from_the_first_layer_into_the_second_eV": {"r²SCAN": {"electrons": 2.493, "holes": 0.186}, "HSE06": {"electrons": 2.416, "holes": 0.707}, "dielectric-dependent hybrid": {"electrons": 2.678, "holes": 0.996}, "that hybrid with spin–orbit coupling": {"electrons": 2.707, "holes": 0.803}}, "calculated_alignment": "straddling (type I)", "layers": [{"material": "Sr₀.₅Pb₀.₅TiO₃", "is_an_ordered_model_of_an_alloy": true, "strains_along_the_cell_vectors_in_the_plane_percent": [-0.36, -0.36], "principal_strains_in_the_plane_percent": [-0.36, -0.36], "strain_along_the_growth_percent": 0.46, "mean_bonds_A": {"Ti–O": 1.961}, "mean_B_O_B_angles_degrees": {"in the plane": 172.2, "across the plane": 179.9}, "electronic_permittivity_r2scan": 6.53, "share_of_exact_exchange": 0.153, "orbitals_of_the_edges_r2scan": {"valence": {"O 2p": 0.734, "Pb 6s": 0.264}, "conduction": {"Ti 3d": 0.994}}, "gap_eV": {"r²SCAN": 1.791, "HSE06": 2.598, "dielectric-dependent hybrid": 2.571, "that hybrid with spin–orbit coupling": 2.535}, "structure_before_relaxing_A": {"symbols": ["O", "O", "O", "O", "O", "O", "O", "O", "O", "O", "O", "O", "Ti", "Ti", "Ti", "Ti", "Sr", "Pb", "Sr", "Pb"], "cell": [[5.524, 0.0, 0.0], [0.0, 5.524, 0.0], [0.0, 0.0, 7.857019]], "positions": [[1.2429, 1.5191, -0.196435], [4.0049, 1.2429, 0.196435], [1.5191, 4.2811, -0.196435], [4.2811, 4.0049, 0.196435], [0.276186, 0.0, 1.964255], [2.485814, 2.762, 1.964255], [1.5191, 1.2429, 4.124945], [4.2811, 1.5191, 3.732074], [1.2429, 4.0049, 4.124945], [4.0049, 4.2811, 3.732074], [-0.276186, 0.0, 5.892764], [3.038186, 2.762, 5.892764], [0.0, 0.0, 0.0], [2.762, 2.762, 0.0], [0.0, 0.0, 3.928509], [2.762, 2.762, 3.928509], [2.762, 0.0, 1.964255], [0.0, 2.762, 1.964255], [2.762, 0.0, 5.892764], [0.0, 2.762, 5.892764]]}, "structure_after_relaxing_A": {"symbols": ["O", "O", "O", "O", "O", "O", "O", "O", "O", "O", "O", "O", "Ti", "Ti", "Ti", "Ti", "Sr", "Pb", "Sr", "Pb"], "cell": [[5.524, 0.0, 0.0], [0.0, 5.524, 0.0], [0.0, -0.000432, 7.875706]], "positions": [[1.302076, 1.459472, 7.873967], [4.034613, 1.272602, 0.001596], [1.489387, 4.250966, 7.87411], [4.221924, 4.064096, 0.00174], [0.002323, -0.000108, 1.968927], [2.759431, 2.761892, 1.968927], [1.489387, 1.272387, 3.93945], [4.221924, 1.459688, 3.936113], [1.302076, 4.06388, 3.939593], [4.034613, 4.251182, 3.936257], [5.521677, -0.000324, 5.90678], [2.764569, 2.761676, 5.90678], [-0.0, 0.0, 0.0], [2.762, 2.762, -0.0], [-0.0, -0.000216, 3.937853], [2.762, 2.761784, 3.937853], [2.762085, -0.000108, 1.968927], [0.00027, 2.761892, 1.968927], [2.761915, -0.000324, 5.90678], [-0.00027, 2.761676, 5.90678]]}}, {"material": "LaAl₀.₇₅Lu₀.₂₅O₃", "is_an_ordered_model_of_an_alloy": true, "strains_along_the_cell_vectors_in_the_plane_percent": [0.42, 0.42], "principal_strains_in_the_plane_percent": [0.42, 0.42], "strain_along_the_growth_percent": 0.38, "mean_bonds_A": {"Al–O": 1.933, "Lu–O": 2.14}, "warning": "The spin–orbit shift of a valence edge with Lu 4f in it is r²SCAN's, and is too large. In LaLuO₃ the DFT code gives 0.21 eV in r²SCAN, and 0.04 eV in the hybrid itself.", "mean_B_O_B_angles_degrees": {"in the plane": 159.6, "across the plane": 161.3}, "electronic_permittivity_r2scan": 4.42, "share_of_exact_exchange": 0.226, "orbitals_of_the_edges_r2scan": {"valence": {"O 2p": 0.766, "Lu 4f": 0.214, "La 5p": 0.006, "La 5d": 0.005, "La 4f": 0.005}, "conduction": {"O 2s": 0.035, "O 2p": 0.051, "Lu 5d": 0.006, "La 5d": 0.599, "La 4f": 0.308}}, "gap_eV": {"r²SCAN": 4.47, "HSE06": 5.721, "dielectric-dependent hybrid": 6.245, "that hybrid with spin–orbit coupling": 6.045}, "structure_before_relaxing_A": {"symbols": ["O", "O", "O", "O", "O", "O", "O", "O", "O", "O", "O", "O", "Al", "Al", "Al", "Lu", "La", "La", "La", "La"], "cell": [[5.524, 0.0, 0.0], [0.0, 5.524, 0.0], [0.0, 0.0, 7.75955]], "positions": [[1.2429, 1.5191, -0.194003], [4.0049, 1.2429, 0.194003], [1.5191, 4.2811, -0.194003], [4.2811, 4.0049, 0.194003], [0.276179, 0.0, 1.939888], [2.485821, 2.762, 1.939888], [1.2429, 1.5191, 4.073779], [4.0049, 1.2429, 3.685772], [1.5191, 4.2811, 4.073779], [4.2811, 4.0049, 3.685772], [-0.276179, 0.0, 5.819663], [3.038179, 2.762, 5.819663], [0.0, 0.0, 0.0], [2.762, 2.762, 0.0], [0.0, 0.0, 3.879775], [2.762, 2.762, 3.879775], [2.762, 0.0, 1.939888], [0.0, 2.762, 1.939888], [2.762, 0.0, 5.819663], [0.0, 2.762, 5.819663]]}, "structure_after_relaxing_A": {"symbols": ["O", "O", "O", "O", "O", "O", "O", "O", "O", "O", "O", "O", "Al", "Al", "Al", "Lu", "La", "La", "La", "La"], "cell": [[5.524, 0.0, 0.0], [0.0, 5.524, 0.0], [0.004314, 0.064222, 7.808381]], "positions": [[1.409347, 1.407086, 7.563075], [4.180706, 1.403331, 0.199672], [1.347608, 4.184891, 7.608709], [4.118967, 4.181136, 0.245307], [0.325865, 0.0808, 1.900602], [2.453099, 2.75412, 1.798227], [0.984076, 1.617475, 4.13198], [3.952889, 1.02208, 3.680726], [1.575425, 4.566142, 4.127655], [4.544238, 3.970747, 3.676401], [5.202449, -0.016578, 5.907779], [3.075215, 2.834102, 6.010154], [0.0, -0.0, 0.0], [2.762, 2.762, 0.0], [0.002157, 0.032111, 3.904191], [2.764157, 2.794111, 3.904191], [2.760512, -0.021062, 1.867228], [0.000556, 2.702203, 1.872218], [2.767802, 0.085284, 5.941153], [0.003757, 2.886019, 5.936163]]}}], "superlattice": {"thicknesses_A": {"LaAl₀.₇₅Lu₀.₂₅O₃": 21.5, "Sr₀.₅Pb₀.₅TiO₃": 25.6}, "atoms_held": [1, 3, 6, 8, 11, 14, 17, 20, 23, 26, 29, 31, 34, 36, 39, 42, 45, 48, 51, 53, 56, 59, 63, 66, 70, 73, 76, 79, 82, 85, 89, 92, 95, 98, 102, 105, 108, 111, 115, 118], "structure_before_relaxing_A": {"symbols": ["O", "O", "O", "O", "O", "O", "O", "O", "O", "O", "O", "O", "O", "O", "O", "O", "O", "O", "O", "O", "O", "O", "O", "O", "O", "O", "O", "O", "O", "O", "O", "O", "O", "Al", "Al", "Al", "Al", "Al", "Al", "Al", "Al", "Lu", "Lu", "Lu", "La", "La", "La", "La", "La", "La", "La", "La", "La", "La", "La", "O", "O", "O", "O", "O", "O", "O", "O", "O", "O", "O", "O", "O", "O", "O", "O", "O", "O", "O", "O", "O", "O", "O", "O", "O", "O", "O", "O", "O", "O", "O", "O", "O", "O", "O", "O", "O", "O", "O", "Ti", "Ti", "Ti", "Ti", "Ti", "Ti", "Ti", "Ti", "Ti", "Ti", "Ti", "Ti", "Ti", "Sr", "Sr", "Sr", "Pb", "Pb", "Pb", "Sr", "Sr", "Sr", "Sr", "Pb", "Pb", "Pb"], "cell": [[5.524, 0.0, 0.0], [0.0, 5.524, 0.0], [0.011864, 0.175207, 47.069092]], "positions": [[1.416897, 1.51807, 46.823786], [1.409347, 1.407086, 7.563075], [1.413661, 1.471308, 15.371456], [4.18502, 1.467553, 8.008053], [4.189334, 1.531775, 15.816434], [1.355158, 4.295876, 46.86942], [1.347608, 4.184891, 7.608709], [1.351922, 4.249113, 15.41709], [4.123281, 4.245358, 8.053688], [4.127595, 4.30958, 15.862069], [0.325865, 0.0808, 1.900602], [0.330179, 0.145022, 9.708983], [0.334493, 0.209244, 17.517364], [2.453099, 2.75412, 1.798227], [2.457413, 2.818342, 9.606608], [2.461727, 2.882564, 17.414989], [0.984076, 1.617475, 4.13198], [0.98839, 1.681697, 11.940361], [0.992704, 1.745919, 19.748742], [3.952889, 1.02208, 3.680726], [3.957203, 1.086302, 11.489107], [3.961517, 1.150524, 19.297488], [1.575425, 4.566142, 4.127655], [1.579739, 4.630364, 11.936036], [1.584053, 4.694586, 19.744417], [4.544238, 3.970747, 3.676401], [4.548552, 4.034969, 11.484782], [4.552866, 4.099191, 19.293163], [5.202449, 5.507422, 5.907779], [5.206763, 5.571644, 13.71616], [3.075215, 2.834102, 6.010154], [3.079529, 2.898324, 13.818535], [3.083843, 2.962546, 21.626916], [0.0, 0.0, -0.0], [0.004314, 0.064222, 7.808381], [0.008628, 0.128444, 15.616762], [2.766314, 2.826222, 7.808381], [2.770628, 2.890444, 15.616762], [0.002157, 0.032111, 3.904191], [0.006471, 0.096333, 11.712572], [0.010785, 0.160555, 19.520953], [2.764157, 2.794111, 3.904191], [2.768471, 2.858333, 11.712572], [2.772785, 2.922555, 19.520953], [2.760512, 5.502938, 1.867228], [2.764826, 0.04316, 9.675609], [2.76914, 0.107382, 17.48399], [0.000556, 2.702203, 1.872218], [0.00487, 2.766425, 9.680599], [0.009184, 2.830647, 17.48898], [2.767802, 0.085284, 5.941153], [2.772116, 0.149506, 13.749534], [0.003757, 2.886019, 5.936163], [0.008071, 2.950241, 13.744544], [0.012385, 3.014463, 21.552925], [1.31394, 1.636406, 23.440235], [1.313939, 1.635974, 31.315941], [1.31394, 1.635542, 39.191647], [4.046476, 1.449104, 23.44357], [4.046476, 1.448672, 31.319276], [4.046476, 1.44824, 39.194982], [4.034613, 1.272602, 0.001596], [1.50125, 4.4279, 23.440378], [1.50125, 4.427468, 31.316084], [1.50125, 4.427036, 39.19179], [4.233787, 4.240598, 23.443714], [4.233787, 4.240166, 31.31942], [4.233787, 4.239734, 39.195126], [4.221924, 4.064096, 0.00174], [0.014187, 0.176394, 25.410901], [0.014187, 0.175962, 33.286607], [0.014187, 0.17553, 41.162313], [2.771294, 2.938394, 25.410901], [2.771294, 2.937962, 33.286607], [2.771294, 2.93753, 41.162313], [1.50125, 1.448889, 27.381424], [1.50125, 1.448457, 35.25713], [1.50125, 1.448025, 43.132836], [4.233787, 1.63619, 27.378087], [4.233787, 1.635758, 35.253793], [4.233787, 1.635326, 43.129499], [1.31394, 4.240382, 27.381567], [1.313939, 4.23995, 35.257273], [1.31394, 4.239518, 43.132979], [4.046476, 4.427684, 27.378231], [4.046476, 4.427252, 35.253937], [4.046476, 4.42682, 43.129643], [0.00954, 0.17661, 21.473048], [0.00954, 0.176178, 29.348754], [0.00954, 0.175746, 37.22446], [5.53354, 0.175314, 45.100166], [2.776432, 2.938178, 29.348754], [2.776432, 2.937746, 37.22446], [2.776432, 2.937314, 45.100166], [0.011864, 0.176502, 23.441974], [0.011864, 0.17607, 31.31768], [0.011864, 0.175638, 39.193386], [2.773863, 2.938502, 23.441974], [2.773864, 2.93807, 31.31768], [2.773864, 2.937638, 39.193386], [2.762, 2.762, -0.0], [0.011864, 0.176286, 27.379827], [0.011864, 0.175854, 35.255533], [0.011864, 0.175422, 43.131239], [2.773864, 2.938286, 27.379827], [2.773864, 2.937854, 35.255533], [2.773864, 2.937422, 43.131239], [2.773948, 0.176394, 25.410901], [2.773948, 0.175962, 33.286607], [2.773948, 0.17553, 41.162313], [0.012134, 2.938394, 25.410901], [0.012134, 2.937962, 33.286607], [0.012134, 2.93753, 41.162313], [2.773778, 0.17661, 21.473048], [2.773778, 0.176178, 29.348754], [2.773778, 0.175746, 37.22446], [2.773778, 0.175314, 45.100166], [0.011594, 2.938178, 29.348754], [0.011594, 2.937746, 37.22446], [0.011594, 2.937314, 45.100166]]}, "structure_after_relaxing_A": {"symbols": ["O", "O", "O", "O", "O", "O", "O", "O", "O", "O", "O", "O", "O", "O", "O", "O", "O", "O", "O", "O", "O", "O", "O", "O", "O", "O", "O", "O", "O", "O", "O", "O", "O", "Al", "Al", "Al", "Al", "Al", "Al", "Al", "Al", "Lu", "Lu", "Lu", "La", "La", "La", "La", "La", "La", "La", "La", "La", "La", "La", "O", "O", "O", "O", "O", "O", "O", "O", "O", "O", "O", "O", "O", "O", "O", "O", "O", "O", "O", "O", "O", "O", "O", "O", "O", "O", "O", "O", "O", "O", "O", "O", "O", "O", "O", "O", "O", "O", "O", "Ti", "Ti", "Ti", "Ti", "Ti", "Ti", "Ti", "Ti", "Ti", "Ti", "Ti", "Ti", "Ti", "Sr", "Sr", "Sr", "Pb", "Pb", "Pb", "Sr", "Sr", "Sr", "Sr", "Pb", "Pb", "Pb"], "cell": [[5.524, 0.0, 0.0], [0.0, 5.524, 0.0], [0.011864, 0.175207, 47.069092]], "positions": [[1.452855, 1.480792, 46.942536], [1.409347, 1.407086, 7.563075], [1.410885, 1.473196, 15.355938], [4.18502, 1.467553, 8.008053], [4.189004, 1.532722, 15.801848], [1.354276, 4.297337, 46.954097], [1.347608, 4.184891, 7.608709], [1.352267, 4.250788, 15.40877], [4.123281, 4.245358, 8.053688], [4.127002, 4.309503, 15.857197], [0.288499, 0.069331, 1.907489], [0.330179, 0.145022, 9.708983], [0.332487, 0.216583, 17.488486], [2.493098, 2.784685, 1.82818], [2.457413, 2.818342, 9.606608], [2.456543, 2.867776, 17.397781], [0.972401, 1.622021, 4.113796], [0.98839, 1.681697, 11.940361], [0.982492, 1.744717, 19.733909], [3.931788, 1.003499, 3.685662], [3.957203, 1.086302, 11.489107], [3.994876, 1.188271, 19.230379], [1.57864, 4.568465, 4.122433], [1.579739, 4.630364, 11.936036], [1.517678, 4.642414, 19.669767], [4.553679, 3.951163, 3.683047], [4.548552, 4.034969, 11.484782], [4.514161, 4.129214, 19.275493], [5.204479, 5.507878, 5.90582], [5.206763, 5.571644, 13.71616], [3.075021, 2.836386, 6.01712], [3.079529, 2.898324, 13.818535], [3.090661, 2.917186, 21.611549], [0.017384, 0.003317, -0.01276], [0.004314, 0.064222, 7.808381], [0.0085, 0.133316, 15.602368], [2.766314, 2.826222, 7.808381], [2.768559, 2.887678, 15.608736], [-0.005096, 0.028028, 3.897953], [0.006471, 0.096333, 11.712572], [0.015847, 0.171407, 19.422037], [2.766371, 2.788945, 3.926254], [2.768471, 2.858333, 11.712572], [2.759973, 2.925583, 19.496222], [2.752305, 5.492466, 1.850765], [2.764826, 0.04316, 9.675609], [2.773404, 0.108453, 17.474158], [0.001046, 2.70893, 1.854968], [0.00487, 2.766425, 9.680599], [0.00385, 2.840631, 17.476727], [2.768459, 0.079803, 5.942977], [2.772116, 0.149506, 13.749534], [0.005794, 2.884417, 5.936913], [0.008071, 2.950241, 13.744544], [0.015675, 3.102067, 21.461325], [1.299024, 1.622595, 23.253171], [1.313939, 1.635974, 31.315941], [1.355128, 1.577425, 39.172973], [4.06174, 1.45655, 23.602542], [4.046476, 1.448672, 31.319276], [4.0638, 1.423124, 39.211072], [4.187912, 1.3795, 0.172691], [1.436739, 4.348769, 23.2867], [1.50125, 4.427468, 31.316084], [1.498203, 4.374931, 39.169951], [4.207155, 4.242398, 23.630389], [4.233787, 4.240166, 31.31942], [4.237616, 4.207112, 39.212525], [4.14177, 4.183092, 0.184272], [0.173379, 0.106055, 25.437352], [0.014187, 0.175962, 33.286607], [0.073859, 0.088765, 41.160425], [2.615978, 2.913312, 25.440128], [2.771294, 2.937962, 33.286607], [2.736574, 2.922953, 41.161367], [1.48972, 1.433108, 27.469976], [1.50125, 1.448457, 35.25713], [1.412523, 1.505085, 43.200495], [4.189617, 1.556942, 27.338186], [4.233787, 1.635758, 35.253793], [4.107707, 1.476571, 43.074123], [1.334399, 4.223854, 27.466607], [1.313939, 4.23995, 35.257273], [1.423923, 4.303598, 43.207427], [4.077469, 4.352273, 27.31603], [4.046476, 4.427252, 35.253937], [4.170307, 4.270212, 43.058034], [-0.248362, 0.089509, 21.53209], [-0.034026, 0.116001, 29.358864], [0.00954, 0.175746, 37.22446], [5.398346, 0.109896, 45.123934], [2.824492, 2.937799, 29.361466], [2.776432, 2.937746, 37.22446], [2.92641, 2.942965, 45.07898], [-0.033583, 0.28474, 23.410379], [0.011864, 0.17607, 31.31768], [-0.002173, 0.255655, 39.214811], [2.778661, 3.018396, 23.502899], [2.773864, 2.93807, 31.31768], [2.749958, 2.993317, 39.177074], [2.728193, 2.741652, -0.104538], [0.038067, 0.27498, 27.377546], [0.011864, 0.175854, 35.255533], [-0.015072, 0.277032, 43.200419], [2.765278, 3.000049, 27.408124], [2.773864, 2.937854, 35.255533], [2.761226, 2.995472, 43.084905], [2.778655, 0.234952, 25.458731], [2.773948, 0.175962, 33.286607], [2.745733, 0.234127, 41.164102], [0.013614, 3.10647, 25.474536], [0.012134, 2.937962, 33.286607], [-0.03196, 3.113697, 41.157665], [2.733477, 0.273938, 21.486077], [2.787167, 0.203706, 29.366176], [2.773778, 0.175746, 37.22446], [2.763222, 0.200171, 45.079055], [0.003161, 3.031539, 29.380305], [0.011594, 2.937746, 37.22446], [-0.003437, 3.086198, 45.079391]]}}, "run_times": ["r²SCAN relaxation of a strained layer in the DFT code, 4 runs (20 atoms): 47 to 61 s each on 16 vCPUs (AMD EPYC).", "r²SCAN bands and permittivity of a strained layer in the DFT code, 2 runs (20 atoms): 72 to 74 s each on 16 vCPUs (AMD EPYC).", "r²SCAN, HSE06, dielectric-dependent hybrid and spin–orbit levels of a strained layer in the DFT code, 2 runs (20 atoms): 105 to 175 s each on 16 vCPUs (AMD EPYC).", "r²SCAN relaxation of the superlattice (120 atoms): 498 s on 16 vCPUs (Intel Xeon)."]}